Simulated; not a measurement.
{"formula": "Ti3GeC", "space_group": "Pnma", "property": "relaxed structure and formation energy", "method": {"name": "r²SCAN", "program": "dft", "known_error": "On alloys and other crystals with few anions or none in our tests, it missed measured formation enthalpies by 0.05 eV per atom and volumes by 1.5% on average. Its competing phases and elements may have used any of our builds. Put on one zero, their energies agreed within 0.13 meV per atom in nine of ten, but about one magnetic run in fifty ended in another state."}, "notes": ["A learned potential took the relaxation's first steps, and DFT finished it. No distortion of lower symmetry was looked for, except any that an order of spins or orbitals brings, so the crystal may be unstable against one.", "The hull is built from a list of measured and predicted phases of these elements, in the same method. Most of those were relaxed by a learned potential and then loosely by DFT, which in a few left the potential's cell as it was.", "In our tests the cohesive energies of 22 transition metals missed by 0.4 eV per atom on average, and a compound carries its elements' errors in proportion.", "The states at the Fermi level are averaged over about 0.1 eV.", "A label such as Ti1 counts that element's sites, in the structure's order.", "The formation energy is relative to ω-Ti (lower in r²SCAN than its usual form), diamond Ge and graphite."], "values": {"formation_energy_eV_per_atom": -0.862, "energy_above_hull_meV_per_atom": 0, "cohesive_energy_eV_per_atom": 5.97, "band_gap_eV": 0.0, "states_at_fermi_level_per_eV_per_atom": 0.55, "unenhanced_sommerfeld_coefficient_mJ_per_K2_per_mol_of_atoms": 1.29, "density_g_per_cm3": 5.5, "volume_Å3_per_atom": 13.78, "magnetic_order": "none", "dimensions_of_bonding": 3, "is_polar": false, "nearest_neighbours_Å": {"Ti–C": 2.07, "Ti–Ge": 2.64}, "neighbours": {"Ti1": "3 C (1 at 2.10 and 2 at 2.14 Å), 2 Ge at 2.77 and 2.99 Å and 11 Ti at 2.85 to 3.20 Å", "Ti2": "2 C at 2.14 Å (97° apart), 3 Ge (2 at 2.67 and 1 at 2.76 Å) and 9 Ti at 2.85 to 3.20 Å", "Ti3": "1 C at 2.07 Å, 4 Ge (2 at 2.64 and 2 at 2.66 Å) and 8 Ti (2 at 2.96, 4 at 3.07 and 2 at 3.20 Å)", "Ge": "9 Ti at 2.64 to 2.99 Å", "C": "6 Ti (1 at 2.07, 1 at 2.10 and 4 at 2.14 Å) [CTi₆ octahedron, angles 83 to 97°]"}, "shortest_distances_of_other_pairs_Å": {"Ge–Ge": 3.2}, "lowest_mixture_of_other_formulas": [{"formula": "Ti3C2", "space_group": "Fddd", "share_of_atoms": 0.444, "formation_energy_eV_per_atom": -0.903, "structure_is_from": "Alexandria"}, {"formula": "Ti10Ge6C", "space_group": "P-31m", "share_of_atoms": 0.378, "formation_energy_eV_per_atom": -0.83, "structure_is_by_analogy": true}, {"formula": "Ti5Ge3", "space_group": "P6_3/mcm", "share_of_atoms": 0.178, "formation_energy_eV_per_atom": -0.75, "structure_is_from": "the Materials Project"}], "energy_above_that_mixture_meV_per_atom": -13}, "structure": {"cell": {"a": 7.257, "b": 3.196, "c": 11.879}, "sites": [["Ti", "4c", 0.0231, 0.25, 0.1024], ["Ti", "4c", 0.1697, 0.25, 0.5014], ["Ti", "4c", 0.2939, 0.25, 0.7928], ["Ge", "4c", 0.4192, 0.25, 0.1729], ["C", "4c", 0.1576, 0.25, 0.9456]], "relaxed_in": "r²SCAN", "before_relaxation": {"source": "a guess, made by putting other elements into another crystal's structure, and relaxing or resizing it with learned potentials", "space_group": "Pnma", "cell": {"a": 7.21, "b": 3.212, "c": 11.929}, "sites": [["Ti", "4c", 0.0225, 0.25, 0.1024], ["Ti", "4c", 0.1697, 0.25, 0.5019], ["Ti", "4c", 0.2942, 0.25, 0.7929], ["Ge", "4c", 0.4182, 0.25, 0.1729], ["C", "4c", 0.1574, 0.25, 0.9447]]}}, "notes_on_the_results": {"notes": ["Through its 3 C, Ti1 shares edges with 3 Ti, and corners with 9 Ti (Ti–C–Ti 90 to 179°). Through its 2 C, Ti2 shares an edge with 1 Ti, and corners with 8 Ti (Ti–C–Ti 90 to 177°). Through its 1 C, Ti3 shares corners with 5 Ti (Ti–C–Ti 90 to 179°). That count leaves out Ge.", "Another structure of this formula, one from Alexandria in space group Cmcm, lies 1 meV per atom above the crystal, which counts as a tie, and has nearly the same volume.", "The relaxed crystal is itself among the listed phases, one built by analogy with a form of Ce₃GeC.", "No lower state came from starting with parallel or opposed spins."]}, "run_times": {"relaxation_and_ground_state": ["The learned potential PET-MAD, first guess at the structure, which DFT may not use (20 atoms): 12 s on 4 vCPUs (AMD EPYC).", "r²SCAN single point, 2 runs (20 atoms): 29 s (165 k-points, light settings) and 41 s (36 k-points, spin-polarised) on 4 vCPUs (Intel Xeon).", "r²SCAN single point, 9 runs (20 atoms): from 9 s to 16 s (both of those: 165 k-points, spin-polarised, light settings) on 16 vCPUs (AMD EPYC), summing to 1.8 min.", "r²SCAN relaxation (20 atoms, 144 k-points, 5 steps): 19 s on 16 vCPUs (AMD EPYC).", "r²SCAN single point with band energies (20 atoms, 180 k-points, bands at 162 k-points): 14 s on 16 vCPUs (AMD EPYC).", "Together these used 44 vCPU-minutes."]}}